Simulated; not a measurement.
{"formula": "Mn2VAl", "space_group": "Fm-3m", "property": "surface energy and work function", "of": {"face": "(1 1 1)", "terminations": ["Mn, with Al at 0.87 Å beneath it as cut", "V, with Mn at 0.87 Å beneath it as cut"]}, "method": {"name": "r²SCAN on a slab", "program": "dft", "known_error": "In our r²SCAN tests on four faces of Fe and Ni, work functions were 0.25 to 1.0 eV too low, and Fe's mean surface energy matched measurement; other magnets' are untested."}, "notes": ["The slab was started in the crystal's magnetic order, and no other was tried at the face.", "The surface stress is rough: in our test on one face of a metal, it went from 0.8 to 1.9 N/m with the mesh and the thickness.", "The moments are sizes, for each element's outermost atoms, however deep those lie. Each is within a sphere whose radius is about 0.4 of its atom's shortest bond, so a change in that bond at the face changes the value by that alone.", "The cut breaks 25.2 Mn–V (2.62 Å), 18.9 Mn–Mn (3.03 Å), 18.9 V–Al (3.03 Å) and 12.6 Mn–Al (2.62 Å) bonds per nm², for the two new faces together.", "The slab's two sides differ, so its energy and stress are their means, and any pair of numbers is in the order of the terminations.", "The slab is bare and stoichiometric. A learned potential (PET-OMat) chose its cut and starting positions, from which r²SCAN relaxed it, with its middle held. A reconstruction may have been missed, and no other thickness was tried.", "The remaining notes are on the crystal's structure and ground state.", "r²SCAN can give a metal moments that are too large, or that the real one lacks, and can choose the wrong order.", "r²SCAN's large moments on Mn made several metals' volumes over 5% too large in our tests."], "values": {"mean_surface_energy_J_per_m2": 2.26, "work_function_eV": [3.42, 3.78], "mean_tensile_surface_stress_averaged_over_directions_N_per_m": 0.5, "outer_atoms_move_out_from_slab_middle_A": [{"Mn": -0.08}, {"V": -0.17}], "moment_within_spheres_of_topmost_atoms_μB": [{"Mn": 3.82, "V": 1.97}, {"Mn": 3.2, "V": 2.34}], "their_moment_within_spheres_in_the_crystal_μB": [{"Mn": 3.29, "V": 2.02}, {"Mn": 3.29, "V": 2.02}]}, "structure": {"cell": {"a": 6.055}, "sites": [["Mn", "8c", 0.25, 0.25, 0.25], ["V", "4a", 0, 0, 0], ["Al", "4b", 0.5, 0.5, 0.5]], "relaxed_in": "r²SCAN", "starting_structure": "a calculated one from the Materials Project", "slab": {"atoms": 12, "thickness_A": 10.5, "surface_cell": {"a": 4.28, "b": 4.28, "gamma": 120.0}}}, "ground_state": {"method": "r²SCAN", "program": "dft", "energy_above_hull_meV_per_atom": 0, "magnetic_order": "ferrimagnetic"}, "notes_on_the_results": {"notes": ["Another cut of this face gives 2.24 J/m², as the mean of its two sides.", "Another cut of this face gives 2.38 J/m²."]}, "run_times": {"this_property": ["The learned potential PET-OMat, first guess at the structure, which DFT may not use (4 atoms): 8 s on 4 vCPUs (AMD EPYC).", "The learned potential PET-OMat, screening and relaxations of candidate slabs, 3 runs (at most 96 atoms): from 19 s (1 face) to 63 s (8 faces) on 16 vCPUs (AMD EPYC), summing to 1.9 min.", "r²SCAN relaxation in a fixed cell, 5 runs (spin-polarised, cell with vacuum): from 20 s (12 atoms, 81 k-points, 5 steps) to 2.3 min (24 atoms, 45 k-points, 6 steps) on 16 vCPUs (AMD EPYC), summing to 4.4 min.", "r²SCAN single point, 6 runs (spin-polarised): from 16 s (12 atoms, 169 k-points, cell with vacuum) to 1.8 min (24 atoms, 104 k-points, cell with vacuum) on 16 vCPUs (AMD EPYC), summing to 5.4 min.", "r²SCAN single point, 3 runs (4 atoms, spin-polarised): from 57 s (3,211 k-points) to 1.9 min (3,627 k-points) on 4 vCPUs (AMD EPYC), summing to 3.9 min.", "Together these used 3.4 vCPU-hours.", "These runs were for 5 cuts of its faces together."]}}